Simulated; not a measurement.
{"formula": "MgMnGa4Se8", "space_group": "P-4", "property": "lattice thermal conductivity", "of": {"temperature_K": 300}, "method": {"name": "the phonons' Boltzmann equation with three-phonon, four-phonon and isotope scattering but none by spins, and wave-like tunnelling between branches, on forces from r²SCAN+rVV10", "program": "The DFT code, phono3py 4.13 and FourPhonon 1.3, with our own scripts for the force constants", "known_error": "In our test of r²SCAN near 300 K on 44 crystals that are bonded in three dimensions, it lay typically 13% above single crystals' measured values and 50% above polycrystals', and one in ten was off by a factor of 2. None of those was a metal or a magnet, or held hydrogen."}, "notes": ["The crystal is taken as perfectly ordered, and any mixing of its elements on one kind of site, as in a solid solution, would usually lower the conductivity, and greatly if their masses differ widely.", "The conductivity is a mean over directions, for the perfect lattice as it is at 0 K, whether or not that survives to this temperature.", "The force constants were fitted to the forces in 50 randomly displaced supercells, with Born charges found by perturbation theory with PBEsol+U, on the crystal as relaxed in that, with a U of 3.9 eV on Mn.", "The strongest bonds set the cubic forces' share, which says little of a loosely held atom.", "The carriers' medians are weighted by the heat that each mode carries, and that of the free path needn't be the product of the other two. These medians follow whichever modes still carry the heat, so more scattering can raise them.", "Branches are counted from the lowest at each wavevector.", "The phonons' mesh has 605 wavevectors, and a listed mode's share of the heat is that of all its equivalent wavevectors together. The modes nearest Γ also stand for the longer waves that the mesh misses, so their shares, and those of the lowest frequencies, depend on the mesh.", "Tunnelling between branches is in the conductivity, and is left out of the shares of the heat and of the medians.", "An element's sites are numbered in the order in which the structure lists them.", "The heat capacity and the diffusivity too are the vibrations' alone.", "Wavevectors q are in the reciprocal axes of the conventional cell.", "The remaining notes are on the crystal's structure and ground state.", "Without a U, the gap in r²SCAN+rVV10 of a compound with moments on an open d shell can be several times too narrow.", "r²SCAN+rVV10 can choose the wrong magnetic order, or give one to a crystal that really has none."], "structure": {"cell": {"a": 5.685, "c": 10.767}, "sites": [["Mg", "1a", 0, 0, 0], ["Mn", "1d", 0.5, 0.5, 0.5], ["Ga", "1b", 0, 0, 0.5], ["Ga", "1c", 0.5, 0.5, 0], ["Ga", "2g", 0, 0.5, 0.2508], ["Se", "4h", 0.2327, 0.2484, 0.634], ["Se", "4h", 0.2537, 0.73, 0.8636]], "relaxed_in": "r²SCAN+rVV10", "starting_structure": "a calculated one, made by putting other elements into a structure from the Materials Project or the Crystallography Open Database and relaxing it with the learned potential PET-OMat"}, "values": {"conductivity_W_per_m_K": 6.0, "conductivity_by_axis_W_per_m_K": {"a": 5.3, "b": 5.3, "c": 7.2}, "isotopically_pure_conductivity_W_per_m_K": 6.1, "conductivity_in_100_nm_grains_W_per_m_K": 3.1, "conductivity_by_axis_within_one_100_nm_grain_W_per_m_K": {"a": 2.8, "b": 2.8, "c": 3.8}, "frequency_below_which_heat_is_carried_in_100_nm_grains_cm-1": {"50%": 46, "90%": 92}, "percent_of_heat_by_the_lowest_three_branches_in_100_nm_grains": 60, "lattice_thermal_diffusivity_mm2_per_s": 3.8, "isochoric_heat_capacity_MJ_per_m3_K": 1.56, "heat_carriers": {"median_free_path_nm": 91, "median_speed_km_per_s": 2.1, "median_lifetime_ps": 39, "percent_of_heat_capacity_that_carries_half_the_heat": 1.0}, "frequency_below_which_heat_is_carried_cm-1": {"50%": 35, "90%": 74}, "percent_of_heat_by_frequency_cm-1": {"0 to 20": 17, "20 to 30": 21, "30 to 40": 17, "40 to 50": 18, "50 to 60": 10, "60 to 70": 5, "70 to 80": 3, "80 to 90": 2, "90 to 100": 2, "over 100": 4}, "percent_of_heat_by_branch": {"1": 27, "2": 23, "3": 25, "4": 6, "5": 6, "6": 2, "7 to 42": 11}, "modes_that_carry_the_most_heat": [{"branch": 1, "at": "q = (1/11, 0, 0)", "equivalent_wavevectors": 4, "frequency_cm-1": 12, "speed_km_per_s": 2.3, "lifetime_ps": 340, "percent_of_heat": 4.1}, {"branch": 3, "at": "q = (1/11, 0, 0)", "equivalent_wavevectors": 4, "frequency_cm-1": 18, "speed_km_per_s": 3.4, "lifetime_ps": 130, "percent_of_heat": 3.5}, {"branch": 3, "at": "q = (1/11, 0, 1/5)", "equivalent_wavevectors": 8, "frequency_cm-1": 33, "speed_km_per_s": 3.8, "lifetime_ps": 52, "percent_of_heat": 3.3}, {"branch": 2, "at": "q = (1/11, 0, 0)", "equivalent_wavevectors": 4, "frequency_cm-1": 14, "speed_km_per_s": 2.5, "lifetime_ps": 190, "percent_of_heat": 2.7}, {"branch": 1, "at": "q = (1/11, 0, 1/5)", "equivalent_wavevectors": 8, "frequency_cm-1": 13, "speed_km_per_s": 1.7, "lifetime_ps": 180, "percent_of_heat": 2.3}, {"branch": 2, "at": "q = (1/11, 0, 1/5)", "equivalent_wavevectors": 8, "frequency_cm-1": 21, "speed_km_per_s": 2.5, "lifetime_ps": 83, "percent_of_heat": 2.3}, {"branch": 3, "at": "q = (0, 0, 1/5)", "equivalent_wavevectors": 2, "frequency_cm-1": 22, "speed_km_per_s": 3.5, "lifetime_ps": 110, "percent_of_heat": 2.0}, {"branch": 3, "at": "q = (1/11, 1/11, 1/5)", "equivalent_wavevectors": 8, "frequency_cm-1": 40, "speed_km_per_s": 3.7, "lifetime_ps": 35, "percent_of_heat": 1.8}], "heat_capacity_weighted_anharmonic_linewidth_percent_of_frequency": 0.82, "cubic_forces_at_classical_thermal_displacements_percent_of_harmonic": 18, "four_phonon_percent_of_heat_carrying_phonons_scattering": 8, "tunnelling_percent_of_conductivity": 2}, "ground_state": {"method": "r²SCAN+rVV10", "program": "dft", "energy_above_hull_meV_per_atom": 0, "magnetic_order": "antiferromagnetic"}, "notes_on_the_results": {"notes": ["The forces are those of the antiferromagnetic state that was calculated, at 0 K. Its spins then have less symmetry than the crystal, so the fit averages the force constants over their domains, and misses the harmonic forces by 0.7%. Heat that the spins carry is left out, and so is their scattering of phonons. That scattering would lower the lattice's part, above all where the spins are disordered. In our test at 300 K, MnF₂, MnO and MnTe, and NiO and Fe₂O₃ with a U, came out at 0.7 to 1.4 times their measured conductivities, but Cr₂O₃ at 3.4 times.", "The conductivity would be 9% higher without four-phonon scattering, and 1% lower in the relaxation-time approximation.", "Our own correction for the longest sound waves, which phono3py's mesh samples poorly, gives 12% of the conductivity.", "The grains' walls are taken to scatter every phonon. The conductivity in grains includes 0.10 W/(m K) of tunnelling, which was calculated again with the walls' scattering added to the modes' widths. The values by axis within one grain include tunnelling.", "By the fitted force constants, the lowest optical mode at Γ is 62 cm⁻¹, moving the atoms mostly perpendicular to c, with 58% of its kinetic energy on Se (34% on Se1 and 24% on Se2), 28% on Ga (16% on Ga3) and 11% on Mn; and the lowest mode of the waves that double the cell, at Z, is 37 cm⁻¹, moving the atoms mostly perpendicular to c, with 60% of its kinetic energy on Se (43% on Se1 and 17% on Se2), 28% on Ga (15% on Ga3 and 13% on Ga1) and 12% on Mn. Under 40 cm⁻¹ the fit can be off by tens of cm⁻¹, and can hide a weak instability. A mode can be low because its atoms are heavy, so these shares needn't show which atom is held most loosely.", "A separate calculation of its harmonic spectrum, by frozen waves, found no imaginary mode at its own wavevectors."]}, "run_times": {"this_property": ["Drawing of randomly displaced supercells: 2 s on 4 vCPUs (AMD EPYC).", "r²SCAN+rVV10 single point, 54 runs (spin-polarised): from 47 s (84 atoms, 3 k-points) to 3.0 min (140 atoms, 2×2×2 k-mesh) on 16 vCPUs (AMD EPYC), summing to 85 min.", "PBEsol+U single point (28 atoms, 16 k-points, spin-polarised): 33 s on 4 vCPUs (AMD EPYC).", "PBEsol+U single point (28 atoms, 64 k-points, spin-polarised): 36 s on 16 vCPUs (AMD EPYC).", "PBEsol+U relaxation (28 atoms, 16 k-points, spin-polarised, 5 steps): 22 s on 16 vCPUs (AMD EPYC).", "PBEsol+U single point with band energies, 4 runs (28 atoms, 64 k-points, spin-polarised): from 43 s (bands at 16 k-points) to 89 s (bands at 47 k-points) on 16 vCPUs (AMD EPYC), summing to 3.9 min.", "PBEsol+U DFPT permittivity and Born charges with their ground state (28 atoms, 24 k-points, further k-points of its own for the field's response, spin-polarised): 3.7 min on 16 vCPUs (AMD EPYC).", "phono3py and FourPhonon, phonon Boltzmann transport with three-phonon scattering and randomly sampled four-phonon processes, after a fit of force constants to given forces (14 atoms, 605 three-phonon q-points): 3.7 min on 16 vCPUs (AMD EPYC).", "Together these used 26 vCPU-hours."]}}